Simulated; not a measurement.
{"formula": "MgZnS2", "space_group": "Cm", "property": "elastic stiffness", "method": {"name": "r²SCAN, from the stresses under strains of about 1% with the atoms relaxed, at 0 K", "program": "dft", "known_error": "In our tests of r²SCAN on semiconductors and insulators without moments, the bulk modulus was typically 6% from the measured one (167 crystals), and the shear modulus 4%, mostly too high (57)."}, "notes": ["The constants are the independent ones, in Voigt's notation, with x along a and y in the plane of a and b.", "The first three moduli are a polycrystal's, as Hill's means of Reuss's and Voigt's bounds, and they give the sound speeds and the Debye temperature. The hydrostatic bulk modulus is a single crystal's, in the limit of zero pressure. The minimum conductivity is Cahill's estimate of what vibrations alone would carry in the same solid fully disordered, at high temperature, and isn't the crystal's.", "An elastically stable crystal can still have unstable vibrations.", "The remaining notes are on the crystal's structure and ground state.", "The gap in r²SCAN is typically 20 to 30% too narrow, by our tests."], "structure": {"cell": {"a": 14.416, "b": 3.909, "c": 6.788, "beta": 117.96}, "sites": [["Mg", "2a", 0, 0, 0], ["Mg", "2a", 0.2449, 0, 0.9081], ["Zn", "2a", 0.494, 0, 0.4919], ["Zn", "2a", 0.7488, 0, 0.4172], ["S", "2a", 0.0535, 0, 0.7088], ["S", "2a", 0.3083, 0, 0.3136], ["S", "2a", 0.5636, 0, 0.2397], ["S", "2a", 0.8093, 0, 0.8012]], "relaxed_in": "r²SCAN", "starting_structure": "a calculated one from the Alexandria database"}, "values": {"bulk_modulus_GPa": 67.9, "shear_modulus_GPa": 26.1, "young_modulus_GPa": 69.4, "poisson_ratio": 0.33, "elastically_stable": true, "elastic_constants_GPa": {"C11": 108, "C12": 44.7, "C13": 51.2, "C22": 106, "C23": 51.1, "C33": 103, "C44": 23.7, "C55": 28.3, "C66": 23.4, "C15": 6.3, "C25": -3.5, "C35": -2.1, "C46": -1.1}, "density_g_per_cm3": 3.02, "hydrostatic_bulk_modulus_GPa": 67.9, "bulk_modulus_bounds_GPa": [67.9, 67.9], "shear_modulus_bounds_GPa": [25.8, 26.4], "universal_anisotropy_index": 0.13, "bulk_over_shear_modulus": 2.6, "young_moduli_along_x_y_z_GPa": [76.1, 75.6, 67.8], "linear_compressibilities_along_x_y_z_per_TPa": [4.88, 5.06, 4.79], "longitudinal_sound_speed_km_per_s": 5.83, "transverse_sound_speed_km_per_s": 2.94, "mean_sound_speed_km_per_s": 3.29, "debye_temperature_K": 355, "minimum_lattice_thermal_conductivity_W_per_m_K": 0.85}, "ground_state": {"method": "r²SCAN", "program": "dft", "energy_above_hull_meV_per_atom": 28, "magnetic_order": "none"}, "run_times": {"this_property": ["r²SCAN relaxation in a fixed cell for the elastic constants, 9 runs (8 atoms, 120 k-points): from 7 s (2 steps) to 23 s (4 steps) on 16 vCPUs (AMD EPYC), summing to 2.0 min."]}}